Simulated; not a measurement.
{"formula": "UCoAs2", "space_group": "P4/nmm", "property": "plasma frequency and Fermi velocity", "method": {"name": "r²SCAN", "program": "The DFT code and BoltzTraP2 26.3.1", "known_error": "In our tests on 28 metals, its plasma frequencies missed the measured ones by 13% in the median and were mostly too high, most of all in the magnets Fe and FeSn, at 1.7 and 2.6 times the measured."}, "notes": ["BoltzTraP2 interpolated the bands from 355 irreducible k-points. The sums over the Fermi surface are at 300 K, without spin–orbit coupling. The plasma frequency is Drude's, unscreened. All electrons are taken to have one mean free path λ, which isn't calculated. Correlations that make electrons heavier are left out.", "In reality an actinide's 5f bands are much changed by spin–orbit coupling and by correlation, which are left out, so these figures are only a rough guide wherever those bands reach the Fermi level.", "These are the figures of the magnetic order that is given, and can change much with that order.", "The remaining notes are on the crystal's structure and ground state.", "A partly filled 5f shell has several states in r²SCAN, and a calculation can end in one that is up to 0.1 eV per atom above the lowest, with another gap and another ranking of the magnetic orders. In our tests, r²SCAN's volumes for metals with moments on uranium ran from 4% too small to 7% too large.", "DFT can miss strong correlation in the 5f bands of uranium, so the real states at the Fermi level may be quite different.", "r²SCAN can give a metal moments that are too large, or that the real one lacks, and can choose the wrong order."], "caution": "The crystal's structure or ground state is in some doubt; see the notes after the results.", "values": {"plasma_frequency_eV": 3.63, "rms_fermi_velocity_1e5_m_per_s": 3.99, "resistivity_times_mean_free_path_1e-16_ohm_m2": 22.0, "lowest_plasma_frequency_eV": 1.33, "highest_plasma_frequency_eV": 4.34, "resistivity_times_mean_free_path_along_best_axis_1e-16_ohm_m2": 16.1, "resistivity_times_mean_free_path_along_worst_axis_1e-16_ohm_m2": 82.7, "spin_polarisation_of_current_percent": -67}, "structure": {"origin_choice": 2, "cell": {"a": 4.016, "c": 8.989}, "sites": [["U", "2c", 0.25, 0.25, 0.2484], ["Co", "2a", 0.75, 0.25, 0], ["As", "2b", 0.75, 0.25, 0.5], ["As", "2c", 0.25, 0.25, 0.8518]], "relaxed_in": "r²SCAN", "starting_structure": "a measured one from the Crystallography Open Database"}, "ground_state": {"method": "r²SCAN", "program": "dft", "energy_above_hull_meV_per_atom": 0, "magnetic_order": "ferrimagnetic", "kind_of_order_is_decided_in_this_method": false}, "notes_on_the_results": {"notes": ["The plasma frequency is 4.34 eV in the ab plane and 1.33 along c, with a root mean square of 3.63.", "The resistivity times λ is 16.1 × 10⁻¹⁶ Ω m² in the ab plane and 82.7 along c, with a harmonic mean of 22.0.", "The mean plasma frequency is 1.48 eV for the majority spin and 3.31 eV for the minority spin, which add in squares. In these sums the two spins have 0.42 and 0.15 states per eV and atom, with root-mean-square velocities of 1.89 and 7.12 × 10⁵ m/s. With one relaxation time, the current's spin polarisation is 67%, in favour of the minority spin.", "The remaining notes are on the crystal's structure and ground state.", "The ground state's moments on uranium are the spins alone, without the orbital moments that spin–orbit coupling brings. The real moments on uranium, and their order, may be quite different, and in many such metals they vanish.", "The magnetic order is undecided, since the lowest states are too close to rank with confidence."]}, "run_times": {"this_property": ["r²SCAN single point with band energies, 5 runs (8 atoms, 648 k-points, spin-polarised): from 27 s (bands at 60 k-points) to 54 s (bands at 320 k-points) on 16 vCPUs (AMD EPYC), summing to 3.2 min.", "BoltzTraP2, band interpolation and Boltzmann transport, 3 runs (8 atoms): from 11 s (14 bands, 147 irreducible k-points) to 14 s (14 bands, 355 irreducible k-points) on 4 vCPUs (AMD EPYC), summing to 37 s.", "Together these used 53 vCPU-minutes."]}}